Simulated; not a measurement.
{"formula": "C10H10BCl2F4Mo", "space_group": "Pmmn", "property": "refractive index and optical absorption", "method": {"name": "r²SCAN+rVV10 by independent particles, moved to HSE06's gap, without excitons, local fields, phonons or spin–orbit coupling", "program": "dft", "known_error": "We have no test on magnets, and in our tests on 54 other crystals with direct gaps over 1.2 eV, it missed the refractive index measured below the gap by 3% on average."}, "notes": ["In a magnet one shift for all transitions is crude, and those within an ion's own shell, which colour many such crystals, are missing.", "The onsets share the error of HSE06's gap. In our one test on a magnet of a 4d or 5d metal HSE06's gap was about 2 eV wider than the measured one, and in 44 magnetic insulators of 3d metals it missed by 0.7 eV on average.", "The remaining notes are on the crystal's structure and ground state.", "Without a U, the gap in r²SCAN+rVV10 of a compound with moments on an open d shell can be several times too narrow.", "r²SCAN+rVV10 can choose the wrong magnetic order, or give one to a crystal that really has none."], "caution": "The crystal's structure or ground state is in some doubt; see the notes after the results.", "structure": {"origin_choice": 2, "cell": {"a": 8.927, "b": 9.459, "c": 6.846}, "sites": [["Mo", "2a", 0.25, 0.25, 0.1931], ["B", "2b", 0.25, 0.75, 0.6132], ["C", "4e", 0.25, 0.0062, 0.1513], ["C", "8g", 0.1212, 0.04, 0.2644], ["C", "8g", 0.17, 0.0974, 0.4432], ["H", "4e", 0.25, 0.5374, 0.0054], ["H", "8g", 0.0061, 0.031, 0.2183], ["H", "8g", 0.099, 0.1346, 0.5596], ["Cl", "4f", 0.0647, 0.25, 0.9385], ["F", "4e", 0.25, 0.6283, 0.7311], ["F", "4f", 0.6218, 0.25, 0.5047]], "relaxed_in": "r²SCAN+rVV10", "starting_structure": "a measured one from the Crystallography Open Database"}, "values": {"refractive_index_at_long_wavelengths": 1.82, "electronic_permittivity": 3.3, "refractive_index_at_589_nm": 1.86, "refractive_index_at_589_nm_by_polarisation": {"along a": 1.81, "along b": 1.92, "along c": 1.86}, "birefringence_at_long_wavelengths": 0.106, "birefringence_at_589_nm": 0.115, "abbe_number": null, "onset_of_direct_absorption_at_1_per_μm_eV": 2.73, "onset_above_band_gap_eV": 0.01, "onset_of_direct_absorption_at_10_per_μm_eV": 3.7, "direct_absorption_at_589_nm_per_μm": 0, "efficiency_of_an_ideal_solar_cell_0.5_μm_thick_by_direct_absorption_percent": 1.7}, "ground_state": {"method": "r²SCAN+rVV10", "program": "dft", "energy_above_hull_meV_per_atom": 113, "magnetic_order": "antiferromagnetic", "kind_of_order_is_decided_in_this_method": false}, "notes_on_the_results": {"notes": ["Every transition is moved up by 1.11 eV, which makes the least direct gap 2.73 eV, as in HSE06. That is also its band gap, to within 0.02 eV.", "The transition across r²SCAN+rVV10's least direct gap, at Γ, is forbidden or nearly so: its Kane energy 2|p|²/m is under 0.01 eV. The first transition at that point whose mean Kane energy is 1 eV or more lies 2.91 eV higher.", "Some polarisation reaches 1 per μm at 2.73 eV, and each has done so by 4.45 eV. But they don't all reach it at once until 4.87 eV. By axis, it is first reached at 2.73 eV along a, 2.73 eV along b and 4.44 eV along c.", "Up to 10 eV, the mean ε₂, smoothed by 0.1 eV, has 5 peaks, of which the lowest in energy and the most prominent are 1.1 at 3.7 eV, 2.7 at 5.6 eV, 3.9 at 7.1 eV and 3.6 at 9.2 eV.", "The mean index rises by 0.0421 from 656 to 486 nm, for an Abbe number of 20.5, which doesn't count, since the crystal absorbs at or near those wavelengths.", "Sunlight (AM1.5G) offers 3.9 mA/cm² above the band gap of 2.71 eV, of which a film 500 nm thick on a mirror, with no reflection at its front, absorbs 0.8. With only the radiative loss of a perfect absorber with that gap, a film's efficiency would be 1.7%.", "The remaining notes are on the crystal's structure and ground state.", "Its volume ends 5% smaller than in the measured structure from which it began. The calculation leaves out thermal and zero-point expansion.", "The magnetic order is undecided, since the lowest states are too close to rank with confidence.", "The gap depends on the order: in r²SCAN+rVV10 and on the same k-points, another state, with a net moment of 1.0 μB per formula unit, has a gap that is 0.13 eV narrower."]}, "run_times": {"this_property": ["HSE06 single point with band energies (56 atoms, 3×3×3 k-mesh, bands at 7 k-points, spin-polarised): 2.2 min on 32 vCPUs (Intel Xeon).", "r²SCAN+rVV10 single point with independent-particle optics (56 atoms, 72 k-points, 36-point k-mesh for the optics, 257 bands, k·p interpolation between the k-points, spin-polarised): 76 s on 16 vCPUs (AMD EPYC).", "r²SCAN+rVV10 single point with independent-particle optics (56 atoms, 72 k-points, 1 k-point for the optics, 83 empty bands, spin-polarised): 86 s on 16 vCPUs (AMD EPYC).", "Together these used 1.9 vCPU-hours."]}}